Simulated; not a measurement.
{"formula": "CrSe3", "space_group": "P2_1/c", "property": "electric field gradients and quadrupole couplings", "method": {"name": "r²SCAN+rVV10", "program": "dft", "known_error": "In our tests on 74 crystals, none a known magnet or with a U, 83 quadrupole couplings lay typically 10% from the measured ones, but small ones can be far off, and in four salts with nearly degenerate d orbitals Fe's Mössbauer splittings were mostly 1.6 to 3 times too large."}, "notes": ["The gradients are for atoms at rest. Vzz is the tensor's principal value of largest size. A coupling is the size of eQVzz/h, for the isotope's tabulated quadrupole moment Q (Stone, IAEA, INDC(NDS)-0833, 2021). A site's number counts its element's sites in the structure's order.", "The gradients are those of the magnetic state, whose order, uneven filling of the orbitals or slight distortion can give a site a gradient or an asymmetry that the structure's symmetry forbids. Where it makes a site's atoms differ, the largest is given. An NQR line leaves out the hyperfine field of that order, which would split it.", "The remaining notes are on the crystal's structure and ground state.", "Without a U, the gap in r²SCAN+rVV10 of a compound with moments on an open d shell can be several times too narrow.", "r²SCAN+rVV10 can choose the wrong magnetic order, or give one to a crystal that really has none."], "caution": "Some of these results are doubtful; see the notes after them.", "structure": {"cell": {"a": 7.387, "b": 10.337, "c": 10.54, "beta": 117.99}, "sites": [["Cr", "4e", 0.0012, 0.0002, 0.1721], ["Cr", "4e", 0.0119, 0.2224, 0.5039], ["Se", "4e", 0.2265, 0.5901, 0.574], ["Se", "4e", 0.2149, 0.6121, 0.2333], ["Se", "4e", 0.2166, 0.6123, 0.909], ["Se", "4e", 0.2584, 0.1786, 0.927], ["Se", "4e", 0.2584, 0.1807, 0.2442], ["Se", "4e", 0.2874, 0.0458, 0.5948]], "relaxed_in": "r²SCAN+rVV10", "starting_structure": "a guess, made by putting other elements into another crystal's structure, and relaxing or resizing it with learned potentials"}, "values": {"sites": {"Cr1": {"Vzz_1e21_V_per_m2": 1.33, "asymmetry": 0.87, "Vzz_axis": "along b", "isotope": "53Cr", "quadrupole_coupling_size_MHz": 4.82, "highest_NQR_line_MHz": 2.69}, "Cr2": {"Vzz_1e21_V_per_m2": -1.79, "asymmetry": 0.2, "Vzz_axis": "at 30° to its shortest bond (to Se)", "isotope": "53Cr", "quadrupole_coupling_size_MHz": 6.5, "highest_NQR_line_MHz": 3.27}, "Se1": {"Vzz_1e21_V_per_m2": -6.49, "asymmetry": 0.1}, "Se2": {"Vzz_1e21_V_per_m2": 51.7, "asymmetry": 0.38}, "Se3": {"Vzz_1e21_V_per_m2": 51.0, "asymmetry": 0.36}, "Se4": {"Vzz_1e21_V_per_m2": 44.8, "asymmetry": 0.23}, "Se5": {"Vzz_1e21_V_per_m2": 44.0, "asymmetry": 0.23}, "Se6": {"Vzz_1e21_V_per_m2": -53.6, "asymmetry": 0.18}}}, "ground_state": {"method": "r²SCAN+rVV10", "program": "dft", "energy_above_hull_meV_per_atom": 4, "magnetic_order": "antiferromagnetic"}, "notes_on_the_results": {"notes": ["By Löwdin's projections, Cr1's d orbitals hold 4.80 electrons, and dxy + dx²−y² − (dxz + dyz)/2 − dz² is +0.03, with z along the axis of Vzz; Cr2's d orbitals hold 4.79 electrons, and dxy + dx²−y² − (dxz + dyz)/2 − dz² is −0.09, with z along the axis of Vzz. These counts move charge from anions to cations, so they compare only between sites with like neighbours, and to about 0.03 electron. A positive imbalance makes Vzz more positive, but uneven p orbitals, which aren't counted, often outweigh it.", "Where the asymmetry is near 1, Vzz's sign and axis say little.", "The remaining notes are on the crystal's structure and ground state.", "Against the structure on which the magnetic orders were first compared, the lowest one's relaxation strains the crystal by up to 2.3% and shifts atoms by up to 0.10 Å."]}, "run_times": {"this_property": ["r²SCAN+rVV10 single point with electric field gradients (32 atoms, 60 k-points, spin-polarised): 3.5 min on 16 vCPUs (Intel Xeon).", "r²SCAN+rVV10 single point (32 atoms, 60 k-points, spin-polarised): 4.6 min on 16 vCPUs (Intel Xeon).", "Together these used 2.2 vCPU-hours."]}}